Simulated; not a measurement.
{"material": "bilayer VOCl₂", "family": "bilayers of layered halides, oxides and other crystals", "design": {"layer": "VOCl2"}, "method": "The DFT code. r²SCAN+rVV10 with PAW at 500 eV (700 eV for the lattice) and 0.1 eV of Gaussian smearing, on two layers in about 14 Å or more of vacuum. The lattice and atoms are relaxed, and again with the layers pressed up to 1.2 Å closer, and the lower minimum is kept. Then one layer is moved in steps of 0.1 to 0.25 Å, and the planes of atoms are nudged. Band gaps are found on a k-mesh, where any spin–orbit shift is r²SCAN's, and any shift to HSE06 is interpolated from a mesh that may be coarser.", "check_against_measurements": {"summary": "The gap was compared with those of 43 bulk crystals (Crystallography Open Database), 36 of them with halogens outermost. On the 40 that gave a value it was 0.02 Å too wide on average, and 0.11 Å off in a change between two of them, against 1.0 Å for predicting none. Only three had gaps under 2 Å, which came out about 0.16 Å too narrow, and without them the error is 0.09 Å against 0.46. All but one had at most 8 atoms in a layer's cell, as only half of the list does. The comparison leaves out hydroxides, which are unchecked, and five layers with pnictogens outermost that had been compared earlier, one of which was 1.1 Å wider than its bulk crystal. The stiffnesses were compared with 13 crystals' each, nearly all from a bulk crystal's elastic constants or vibrations, which needn't be a bilayer's. A change in the shear stiffness was off by a factor of 2.3, against 2.7 for predicting none, and one in the normal stiffness by a factor of 2.6, which is no better than predicting none. Without that same pnictogen the factors are 1.5 and 1.9. The work of separation is unchecked.", "properties": {"gap between the layers": {"bar": "met", "least_change_taken_as_resolved": "0.35 Å"}}, "failed": {"normal stiffness": "an error in a change of 0.96 in the logarithm, against a bar of 0.25 and 0.88 for predicting no change"}}, "no_result": "The stack is not at a minimum: its energy falls as some of its planes move.", "run_times": ["r²SCAN+rVV10 single points (4 atoms): 14 s on 4 vCPUs (AMD EPYC).", "r²SCAN+rVV10 single points (4 atoms): 8 s on 16 vCPUs (AMD EPYC).", "r²SCAN+rVV10 relaxation of the lattice in the DFT code, 2 runs (8 atoms): 103 to 241 s each on 16 vCPUs (AMD EPYC, Intel Xeon).", "r²SCAN+rVV10 relaxation, 3 runs (4 to 8 atoms): 9 to 32 s each on 16 vCPUs (AMD EPYC).", "r²SCAN+rVV10 single points, 19 runs (8 atoms): 46 to 84 s each on 16 vCPUs (AMD EPYC, Intel Xeon)."]}